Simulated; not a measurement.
{"formula": "C16H14O6", "space_group": "Pba2", "property": "relaxed structure and formation energy", "method": {"name": "r²SCAN+rVV10", "program": "dft", "known_error": "On molecular and organic crystals with hydrogen in our tests, none with a Hubbard U, it put 14 formation energies 0.1 eV per atom below their measured enthalpies, and made volumes 5% too small, on average. Its competing phases and elements may have used any of our builds. Put on one zero, their energies agreed within 0.13 meV per atom in nine of ten, but about one magnetic run in fifty ended in another state."}, "notes": ["The hull is built from a list of measured and predicted phases of these elements, in the same method. Most of those were relaxed by a learned potential and then loosely by DFT, which in a few left the potential's cell as it was.", "The formation energy leaves out zero-point energy, which matters with so much hydrogen.", "The cohesive energy is relative to free atoms, and not to free molecules.", "An organic compound can lie far above the hull and still keep, since its bonds change only over high barriers.", "The groups are judged by their atoms' distances, and leave out bonds to metals.", "A label such as C1 counts that element's sites, in the structure's order.", "The formation energy is relative to graphite, H₂ molecules and O₂ molecules.", "Our list of phases has no other structure of this formula, so none was compared.", "In a crystal of molecules, the gap in r²SCAN+rVV10 was typically 35 to 45% narrower than by G₀W₀ in our tests."], "values": {"formation_energy_eV_per_atom": -0.306, "energy_above_hull_meV_per_atom": 246, "cohesive_energy_eV_per_atom": 5.12, "band_gap_eV": 2.7, "gap_is_direct": true, "least_direct_gap_eV": 2.7, "density_g_per_cm3": 1.58, "volume_Å3_per_atom": 8.8, "magnetic_order": "none", "covalent_groups_of_non_metals_per_formula_unit": {"C16H14O6": 1}, "dimensions_of_bonding": 0, "is_polar": true, "nearest_neighbours_Å": {"H–O": 1.0, "C–H": 1.08, "C–O": 1.23, "C–C": 1.38}, "neighbours": {"C1 and C6": "3 C at 1.39 to 1.47 Å", "C2": "3 H at 1.09 Å and 1 O at 1.43 Å", "C3 and C5": "1 H at 1.08 Å and 2 C at 1.38 to 1.41 Å (C–C–C 119 to 122°)", "C4 and C8": "1 O at 1.33 to 1.36 Å and 2 C at 1.38 to 1.42 Å", "C7": "1 H at 1.10 Å, 1 O at 1.23 Å and 1 C at 1.44 Å (O–C–C 127°)", "H1, H2, H3, H4, H6 and H7": "1 C at 1.08 to 1.10 Å", "H5": "1 O at 1.00 Å, facing 1 O at 1.68 Å (O–H···O 150°)", "O1": "1 H at 1.00 Å and 1 C at 1.33 Å", "O2": "1 C at 1.23 Å", "O3": "2 C at 1.36 and 1.43 Å (117° apart)"}, "lowest_mixture_of_other_formulas": [{"formula": "H2O", "space_group": "R-3", "share_of_atoms": 0.5, "formation_energy_eV_per_atom": -1.067, "structure_is_from": "the Materials Project"}, {"formula": "C", "share_of_atoms": 0.431}, {"formula": "CH4", "space_group": "I-43m", "share_of_atoms": 0.069, "formation_energy_eV_per_atom": -0.258, "structure_is_from": "the Materials Project"}], "energy_above_that_mixture_meV_per_atom": 246}, "structure": {"cell": {"a": 12.258, "b": 13.88, "c": 3.723}, "sites": [["C", "4c", 0.06, 0.0039, 0], ["C", "4c", 0.0892, 0.3515, 0.1319], ["C", "4c", 0.1101, 0.0852, 0.8599], ["C", "4c", 0.1259, 0.9269, 0.114], ["C", "4c", 0.2108, 0.5131, 0.9265], ["C", "4c", 0.2229, 0.0908, 0.8218], ["C", "4c", 0.2356, 0.6769, 0.656], ["C", "4c", 0.2412, 0.9323, 0.0722], ["H", "4c", 0.0496, 0.4097, 0.2813], ["H", "4c", 0.0603, 0.2824, 0.2317], ["H", "4c", 0.06, 0.1442, 0.765], ["H", "4c", 0.0689, 0.3579, 0.8475], ["H", "4c", 0.1251, 0.7982, 0.3535], ["H", "4c", 0.1233, 0.5187, 0.8912], ["H", "4c", 0.2014, 0.2309, 0.5944], ["O", "4c", 0.0776, 0.8505, 0.2577], ["O", "4c", 0.1398, 0.6939, 0.5776], ["O", "4c", 0.2044, 0.3527, 0.1855]], "relaxed_in": "r²SCAN+rVV10", "before_relaxation": {"source": "a measured one from the Crystallography Open Database", "space_group": "Pba2", "cell": {"a": 12.288, "b": 13.972, "c": 3.93}, "sites": [["C", "4c", 0.0596, 0.0054, 0], ["C", "4c", 0.0877, 0.3566, 0.1617], ["C", "4c", 0.1103, 0.0823, 0.8547], ["C", "4c", 0.1243, 0.9293, 0.0964], ["C", "4c", 0.2108, 0.5122, 0.948], ["C", "4c", 0.2219, 0.0871, 0.8215], ["C", "4c", 0.231, 0.6724, 0.6556], ["C", "4c", 0.2382, 0.9317, 0.0893], ["H", "4c", 0.0553, 0.4061, 0.2931], ["H", "4c", 0.0593, 0.2968, 0.2344], ["H", "4c", 0.0668, 0.1299, 0.7603], ["H", "4c", 0.0718, 0.3672, 0.928], ["H", "4c", 0.0987, 0.7931, 0.2003], ["H", "4c", 0.1356, 0.5141, 0.921], ["H", "4c", 0.2205, 0.2227, 0.5964], ["O", "4c", 0.076, 0.8558, 0.2598], ["O", "4c", 0.1349, 0.6862, 0.6069], ["O", "4c", 0.2044, 0.3545, 0.2083]]}}, "measured": ["Measured at an unlisted temperature: a = 12.288 Å, b = 13.972 Å and c = 3.930 Å (Acta Crystallographica, Section C, 2018; COD 2021759). The relaxed volume is 6.1% smaller. In the measured cell, the relaxed fractional coordinates put every atom but H within 0.15 Å of its measured place, and every H within 0.72 Å. A measured place of H is often rough, above all where it was found with X-rays, which hardly see H and put it too near the atom that it is bonded to."], "notes_on_the_results": {"notes": ["DFT reaches this structure both by itself and after a learned potential has taken the relaxation's first steps. No distortion of lower symmetry was looked for, except any that an order of spins or orbitals brings, so the crystal may be unstable against one.", "Its volume ends 6% smaller than in the measured structure from which it began. The calculation leaves out thermal and zero-point expansion.", "The strongest bonds, judged by their lengths, form separate C₁₆H₁₄O₆ groups, and the shortest contact between those is H–O at 1.68 Å. Between atoms other than H it is O–O at 2.59 Å.", "No moments survive from a start with parallel spins.", "The band gap is direct, at the zone-boundary point k = (0, 0, 0.5). Here k is in the reciprocal axes of the conventional cell."]}, "run_times": {"relaxation_and_ground_state": ["The learned potential PET-MAD, first guess at the structure, which DFT may not use (72 atoms): 57 s on 4 vCPUs (AMD EPYC).", "r²SCAN+rVV10 single point, 2 runs (72 atoms, 12 k-points, spin-polarised): 25 to 26 s each on 16 vCPUs (Intel Xeon).", "r²SCAN+rVV10 relaxation, 5 runs (72 atoms): from 10 s (20 k-points, 2 steps) to 31 s (12 k-points, 14 steps) on 16 vCPUs, summing to 1.9 min.", "r²SCAN+rVV10 single point with band energies, 2 runs (72 atoms, 20 k-points): 12 s (bands at 5 k-points) and 69 s (bands at 64 k-points) on 16 vCPUs.", "Together these used 69 vCPU-minutes."]}}